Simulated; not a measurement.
{"formula": "KMnZrSe3", "space_group": "Cmcm", "property": "orbital make-up of the electronic states", "method": {"name": "r²SCAN+rVV10, with Löwdin's projections of the states", "program": "our DFT code", "known_error": "In our tests on 61 crystals, our DFT code and VASP agreed within 0.05 eV on a centre and 1 point on a share nine times in ten, but another choice of orbitals often changes a share by 10 to 60% of itself, and typically moves a centre by 0.1 eV, or by 0.3 for an early metal's d and 0.7 for a metal's p."}, "notes": ["Our DFT code projects the states on free atoms' orbitals, made orthogonal by Löwdin's method, and our own script averages over energy, so counts and shares are approximate.", "A shell's centre is the mean energy of the middle 80% of its filled states, over all its element's atoms, and its marks are the means around their 10% and 90% points. Its count includes its share of the bonds, so a formally empty shell has one too.", "Energies are from the Fermi level, and states are counted down to −12 eV, or −17 for K 3p, Zr 4d and Se 4p. A shell may have gaps between its marks, so its centre is a mean and needn't be a level. Weight in a distant band can pull a mark far out, and the centre too.", "Densities of states are of both spins, and are converged to about 5%, except beside narrow peaks and in dips. Those at the Fermi level are averaged over about 0.1 eV, so beside a steep edge they take in its tail.", "The empty d shell of K isn't projected on, though those of Ca, Sr and Ba are. So the other atoms' figures take in part of that weight, and can read up to about a fifth higher than they would beside one of those three.", "The rest of the states lies in shells that aren't named, such as most elements' outer s, or in no orbital, as between the atoms. Most metals' empty p shells aren't projected on, so their neighbours' counts and shares take in part of that weight.", "These states are calculated without spin–orbit coupling, which would split Se 4p.", "The remaining notes are on the crystal's structure and ground state.", "Without a U, r²SCAN+rVV10 can turn an insulating sulfide or selenide with moments into a metal, as r²SCAN did GaV₄S₈ in our tests, though most such metals had no gap in HSE06 either.", "r²SCAN+rVV10 can give a metal moments that are too large, or that the real one lacks, and can choose the wrong order."], "caution": "The crystal's structure or ground state is in some doubt; see the notes after the results.", "values": {"filled_shells": {"K 3p": {"electrons_per_atom": 6.0, "centre_eV": -14.98, "lower_mark_eV": -15.1, "upper_mark_eV": -14.6}, "Mn 3d": {"electrons_per_atom": 5.5, "centre_eV": -3.37, "lower_mark_eV": -5.0, "upper_mark_eV": -1.4}, "Zr 4d": {"electrons_per_atom": 2.9, "centre_eV": null, "lower_mark_eV": null, "upper_mark_eV": -0.4}, "Se 4p": {"electrons_per_atom": 4.8, "centre_eV": -3.84, "lower_mark_eV": -5.4, "upper_mark_eV": -2.0}}, "states_at_the_fermi_level_per_eV_per_atom": 0.28, "mean_states_per_eV_per_atom_in_ranges_from_the_fermi_level": {"−1.5 to 0 eV": 0.22, "−0.3 to 0 eV": 0.21, "0 to 0.3 eV": 0.35, "0 to 1.5 eV": 0.45}, "shares_at_the_fermi_level_percent": {"Zr 4d": 62, "Mn 3d": 20, "Se 4p": 11, "the rest": 7}, "states_at_the_fermi_level_per_eV_per_atom_of_its_element": {"Mn 3d": 0.34, "Zr 4d": 1.03, "Se 4p": 0.063}}, "structure": {"cell": {"a": 3.943, "b": 14.589, "c": 10.309}, "sites": [["K", "4c", 0, 0.2553, 0.25], ["Mn", "4c", 0, 0.5382, 0.25], ["Zr", "4a", 0, 0, 0], ["Se", "4c", 0, 0.9333, 0.25], ["Se", "8f", 0, 0.3723, 0.549]], "relaxed_in": "r²SCAN+rVV10", "starting_structure": "a calculated one from the Alexandria database"}, "ground_state": {"method": "r²SCAN+rVV10", "program": "our DFT code", "energy_above_hull_meV_per_atom": 18, "magnetic_order": "ferrimagnetic", "kind_of_order_is_decided_in_this_method": false}, "notes_on_the_results": {"notes": ["Part of Zr 4d lies far down, among the s bands, which pull its lower mark down to −8.9 eV, and can pull its centre too, which comes out at −3.44 eV, so neither is given as a value.", "Within 1.5 eV of the Fermi level the density of states, per eV and atom and averaged over about 0.1 eV, is highest (1.04) at the upper end of that range. Within 1.5 eV of the Fermi level it is lowest (0.090) at −0.90 eV.", "The remaining notes are on the crystal's structure and ground state.", "The magnetic order is undecided, since the lowest states are too close to rank with confidence."]}, "run_times": {"this_property": ["Our DFT code, r²SCAN+rVV10 single point with density of states (12 atoms, 324 k-points, 2,023-point k-mesh for the density of states, spin-polarised): 3.4 min on 16 vCPUs (Intel Xeon)."]}}